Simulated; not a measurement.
{"formula": "Tl2ScIO8", "space_group": "Cmmm", "property": "band gap", "method": {"name": "HSE06, without phonons or spin–orbit coupling, but for the values that name the coupling", "program": "dft", "known_error": "In our tests on 150 semiconductors to which it gave 1 to 4 eV, HSE06 missed the measured gap by 0.3 eV on average, and was up to about 1 eV too narrow in ionic ones."}, "notes": ["HSE06's band edges were sought on its k-mesh, at points where the ground state's bands lie at or near their edges, and where its own levels pointed to a narrower gap. So a place that symmetry doesn't fix is usually taken from those bands, and is only rough.", "The change that spin–orbit coupling makes to the gap is from HSE06 made self-consistent with it.", "In our tests on five halides of Tl or Pb, HSE06's gap with the coupling was 0.4 to 1.0 eV narrower than the measured one.", "Coordinates of k are in the reciprocal axes of the conventional cell."], "values": {"band_gap_eV": 1.67, "gap_type": "indirect", "valence_top_at": "near k = (0, 0.56, 0.5)", "conduction_bottom_at": "Γ", "least_direct_gap_eV": 2.02, "least_direct_gap_at": "Γ", "band_gap_with_spin_orbit_eV": 1.67, "least_direct_gap_with_spin_orbit_eV": 2.02}, "structure": {"cell": {"a": 6.833, "b": 7.187, "c": 6.542}, "sites": [["Tl", "4k", 0, 0, 0.2469], ["Sc", "2b", 0.5, 0, 0], ["I", "2c", 0.5, 0, 0.5], ["O", "4g", 0.2076, 0, 0], ["O", "4h", 0.2205, 0, 0.5], ["O", "8n", 0, 0.3267, 0.2838]], "relaxed_in": "r²SCAN", "starting_structure": "a calculated one from the Alexandria database"}, "ground_state": {"method": "r²SCAN", "program": "dft", "energy_above_hull_meV_per_atom": 65, "band_gap_eV": 0.76, "band_gap_with_spin_orbit_eV": 0.76, "magnetic_order": "none"}, "notes_on_the_results": {"notes": ["The remaining notes are on the crystal's structure and ground state.", "The crystal's relaxation began in space group P2/m with 12 atoms in the primitive cell, and ended within 0.03 Å of the higher symmetry of space group Cmmm."]}, "run_times": {"this_property": ["HSE06 single point with band energies, 2 runs (12 atoms): 16 s (24 k-points, bands at 1 k-point) and 26 s (108 k-points, bands at 6 k-points) on 16 vCPUs (Intel Xeon).", "HSE06+SOC single point with band energies (12 atoms, 24 k-points, bands at 1 k-point): 78 s on 16 vCPUs (Intel Xeon).", "Together these used 32 vCPU-minutes."]}}